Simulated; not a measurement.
{"formula": "Mg2CoIrP2", "space_group": "Ibam", "property": "relaxed structure and formation energy", "method": {"name": "r²SCAN", "program": "dft", "known_error": "On magnetic metals in our tests, it missed measured formation enthalpies by 0.08 eV per atom and volumes by 2% on average. Its competing phases and elements may have used any of our builds. Put on one zero, their energies agreed within 0.13 meV per atom in nine of ten, but about one magnetic run in fifty ended in another state."}, "notes": ["A learned potential took the relaxation's first steps, and DFT finished it. No distortion of lower symmetry was looked for, except any that an order of spins or orbitals brings, so the crystal may be unstable against one.", "The values with spin–orbit coupling rest on a further run, with no atom moved and the spins started along c. All the others leave it out.", "The hull is built from a list of measured and predicted phases of these elements, in the same method. Most of those were relaxed by a learned potential and then loosely by DFT, which in a few left the potential's cell as it was.", "In our tests the cohesive energies of 22 transition metals missed by 0.4 eV per atom on average, and a compound carries its elements' errors in proportion.", "The states at the Fermi level are averaged over about 0.1 eV.", "Our list of phases has no other structure of this formula, so none was compared.", "r²SCAN puts the magnetic metals Cr, Fe and Co too low in energy beside many of their compounds, so one that has been made can seem unstable, most of all where that element is among its competing phases. In our tests, the formation energies of CoSb, Co₂P, Zr₂Co, HfCo₂, FeGe, FeSi and Cr₃Si lay about 0.1 to 0.2 eV per atom above measured ones, but those of Pt's alloys with Cr or Fe (CrPt₃, FePt, FePt₃ and Fe₃Pt) lay about as far below.", "r²SCAN can give a metal moments that are too large, or that the real one lacks, and can choose the wrong order."], "caution": "Some of these results are doubtful; see the notes after them.", "structure": {"cell": {"a": 5.561, "b": 11.681, "c": 5.509}, "sites": [["Mg", "8j", 0.2524, 0.3348, 0], ["Co", "4a", 0, 0, 0.25], ["Ir", "4b", 0.5, 0, 0.25], ["P", "8j", 0.2256, 0.1124, 0]], "relaxed_in": "r²SCAN", "before_relaxation": {"source": "a calculated one from the Alexandria database", "space_group": "Ibam", "cell": {"a": 5.503, "b": 11.893, "c": 5.551}, "sites": [["Mg", "8j", 0.2478, 0.3324, 0], ["Co", "4a", 0, 0, 0.25], ["Ir", "4b", 0.5, 0, 0.25], ["P", "8j", 0.2252, 0.1128, 0]]}}, "values": {"formation_energy_eV_per_atom": -0.561, "energy_above_hull_meV_per_atom": 114, "cohesive_energy_eV_per_atom": 4.24, "band_gap_eV": 0.0, "states_at_fermi_level_per_eV_per_atom": 0.34, "unenhanced_sommerfeld_coefficient_mJ_per_K2_per_mol_of_atoms": 0.81, "density_g_per_cm3": 6.71, "volume_Å3_per_atom": 14.91, "magnetic_order": "antiferromagnetic", "kind_of_order_is_decided_in_this_method": false, "net_moment_μB_per_formula_unit": 0.0, "formation_energy_with_spin_orbit_eV_per_atom": -0.554, "band_gap_with_spin_orbit_eV": 0.0, "states_at_fermi_level_with_spin_orbit_per_eV_per_atom": 0.34, "dimensions_of_bonding": 3, "is_polar": false, "nearest_neighbours_Å": {"Co–P": 2.28, "Ir–P": 2.44, "Mg–P": 2.6}, "neighbours": {"Mg": "5 P at 2.60 to 2.99 Å, 2 Co at 2.74 Å and 2 Ir at 2.76 Å [1 more P at 3.25 Å]", "Co": "4 P at 2.28 Å, 4 Mg at 2.74 Å, 2 Co at 2.75 Å and 2 Ir at 2.78 Å [CoP₄ tetrahedron, angles 106 to 113°]", "Ir": "4 P at 2.44 Å, 2 Ir at 2.75 Å, 4 Mg at 2.76 Å and 2 Co at 2.78 Å [IrP₄ tetrahedron, angles 103 to 115°]", "P": "2 Co at 2.28 Å, 2 Ir at 2.44 Å and 5 Mg at 2.60 to 2.99 Å"}, "shortest_distances_of_other_pairs_Å": {"Mg–Mg": 3.39}, "lowest_mixture_of_other_formulas": [{"formula": "Mg2Co12P7", "space_group": "P-6", "share_of_atoms": 0.292, "formation_energy_eV_per_atom": -0.528, "structure_is_from": "the Materials Project"}, {"formula": "Mg3P2", "space_group": "Ia-3", "share_of_atoms": 0.28, "formation_energy_eV_per_atom": -0.824, "structure_is_from": "the Materials Project"}, {"formula": "Mg3Ir3P2", "space_group": "Pnma", "share_of_atoms": 0.263, "formation_energy_eV_per_atom": -0.66, "structure_is_by_analogy": true}, {"formula": "Mg4Ir7P6", "space_group": "Im-3m", "share_of_atoms": 0.165, "formation_energy_eV_per_atom": -0.708, "structure_is_by_analogy": true}], "energy_above_that_mixture_meV_per_atom": 114}, "notes_on_the_results": {"notes": ["Through its 5 P, Mg shares edges with 8 Mg, 2 Co and 2 Ir, and corners with 4 Mg (Mg–P–Mg 154 to 155°), 6 Co and 6 Ir. Through its 4 P, Co shares edges with 4 Mg, 2 Co and 2 Ir, and corners with 12 Mg and 4 Ir. Through its 4 P, Ir shares edges with 4 Mg, 2 Co and 2 Ir, and corners with 12 Mg and 4 Co.", "The formation energy is relative to hcp Mg, ferromagnetic fcc Co (lower in r²SCAN than its usual form), fcc Ir and black P (measured enthalpies usually start from red P or else from white P, which lies higher).", "The magnetic order is undecided, since the lowest states are too close to rank with confidence."]}, "run_times": {"relaxation_and_ground_state": ["The learned potential PET-OMat, first guess at the structure, which DFT may not use (12 atoms): 11 s on 4 vCPUs (AMD EPYC).", "r²SCAN single point, 2 runs (12 atoms): 11 s (245 k-points, light settings) and 13 s (48 k-points, spin-polarised) on 4 vCPUs (Intel Xeon).", "r²SCAN single point, 13 runs (spin-polarised): from 7 s (12 atoms, 245 k-points, light settings) to 52 s (48 atoms, 64 k-points, light settings) on 16 vCPUs, summing to 4.6 min.", "r²SCAN relaxation (12 atoms, 200 k-points, spin-polarised, 8 steps): 14 s on 16 vCPUs (Intel Xeon).", "r²SCAN single point with band energies (24 atoms, 294 k-points, bands at 133 k-points, spin-polarised): 59 s on 16 vCPUs (AMD EPYC).", "r²SCAN single point with density of states (24 atoms, 64 k-points, 512-point k-mesh for the density of states, spin-polarised): 37 s on 16 vCPUs (AMD EPYC).", "r²SCAN+SOC single point with density of states (24 atoms, 64 k-points, 512-point k-mesh for the density of states): 1.8 min on 16 vCPUs (AMD EPYC).", "Together these used 2.2 vCPU-hours."]}}